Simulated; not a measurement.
{"property": "core-level binding energies and their shifts (XPS)", "surface": "bare Co(0001)", "species": "CO (carbon monoxide), adsorbed whole. Its C is bonded to 3 Co of the surface, in a hollow with no atom of the next layer beneath it.", "structure_from": "r²SCAN+rVV10 in our DFT code relaxed it, after a search with a learned potential. It's the lowest structure found in which the adsorbate stays whole, and its reactions, which may lead lower, weren't searched for. In that functional it lies at -1.86 eV from the clean slab and the free adsorbate.", "series": ["Core levels after adsorption of light diatomic gases on bare Co(0001), changing the molecule", "Core levels after adsorption of CO on the close-packed faces of bare metals, changing the metal", "Core levels after adsorption of CO on the metals, nitrides and oxides that meet in selective deposition, changing the surface"], "slab": "The slab was cut from the bulk crystal, with 4 atomic layers. The lowest 2 are held at the bulk's places. Here its cell has 64 Co, C and O in all, on 0.84 nm², which makes 1.19 of the added species per nm².", "definition": "A binding energy is the energy that takes one electron out of that atom's core shell, with the other electrons relaxed and the nuclei held, as in the main line of an X-ray photoelectron spectrum (XPS). It counts from the Fermi level. For a shift from a gas, the clean face's work function is added. A shift is this line less the other, so that a positive one is a higher binding energy. Its initial-state part is the change in the depth of the shell's Kohn–Sham level without a hole, and its final-state part is the rest, which is negative where the hole is better screened. Satellites, multiplets and vibrations are left out.", "method": "Plane-wave PAW DFT in VASP 6.6.1, in r²SCAN, RPBE and PBEsol, all on that one structure, with a cutoff of 450 eV, real-space projectors, Gaussian smearing of 0.15 eV, a shifted 3×3 mesh, and the Coulomb kernel cut off across the vacuum. The PAW files are Co, C and O. Each energy is the difference of two self-consistent total energies, with and without the hole (ΔSCF). The hole is spherical and has no spin, and the rest of the core is frozen. The runs are spin-polarised, with a free moment. The electron goes to the Fermi level. Our own classical correction, for a charge and its mirror image with the calculated dipole, takes out the repulsion of the hole's periodic images. Charges are Bader's, from critic2, and count the hole's own. They're only a rough guide to a shift, since a hole makes its atom's basin swell, and the border between two atoms of one element moves easily. So a species' gain of Bader electrons overstates what the hole draws from the slab, most of all where its atom is bonded to the surface. A bond here is a distance within about 0.4 Å of the sum of two covalent radii.", "scale": "The calculation gives only differences, so each functional is made to match one measured line of each element, which no shift depends on: C 1s at 290.84 eV in CH4 gas (as given by Wang and Chong, 2025); O 1s at 539.9 eV in H2O gas (as given by Ozaki et al., 2016); Co 2p3/2 at 778.06 eV from the Fermi level in CoTe₂ (as given by Shelke et al., 2025).", "known_errors": "Our lab check was on faces of metals, clean and with atoms or small molecules. r²SCAN missed 19 measured shifts of the substrate's own top atoms by 0.07 eV on average, or 20% of their mean size (RPBE by 0.06 eV and PBEsol by 0.06 eV), and by 0.1 at most, and had the right sign in 15 of the 15 of 0.2 eV or more. It missed 34 binding energies by 0.20 eV on average, or 0.05% (RPBE by 0.26 eV and PBEsol by 0.27 eV), and by 0.7 at most. In a change of those from one species or surface to another it missed by 0.29 eV, or 23% of the changes' mean size. That met our own marks. The scale of Co is set in a metallic crystal, and carries over to other materials less well. On such scales r²SCAN's binding energies of gases were off from measurements by -0.1 to +0.1 eV for Sn, -1.2 to -0.3 eV for Ti, -1.1 to -0.3 eV for Cr, +0.3 to +0.4 eV for Fe and +0.2 to +0.9 eV for Co (at most 0.3%), and no other element was tested. A distance between such a line and another element's has that error too, and shifts between like compounds should be surer. On the molecules by which we chose the PAW files, r²SCAN's shifts differed on average from those of all-electron PySCF, whose whole core relaxes, by 0.05 eV for C (1%; 10 molecules; 0.03 eV in the final-state part alone), 0.03 eV for O (2%; 8 molecules; 0.05 eV in the final-state part alone) and 0.04 eV for Co (5%; 2 molecules; 0.17 eV in the final-state part alone). In tests on Al, Cu or Ru, a line moved by 0.02 eV on average and 0.07 at most with the holes twice as far apart, at the same coverage (6 holes, in PBEsol); by 0.01 eV on average and 0.02 at most with a finer k-mesh (6 holes, in PBEsol); by 0.04 eV on average and 0.14 at most with a cutoff of 600 eV and exact projectors (6 holes, in r²SCAN). At the top of a tall species the holes' distance moved one by 0.11 eV. No thicker slab of a metal was tested. No shift of a surface species from a free molecule was checked against measurements, and such a one also has the error of the face's vacuum level. The lines are for this coverage, and include the field of the species in the other cells. In three PBEsol tests outside metals, a quarter of the coverage moved a line by 0.14 to 0.37 eV, or 14 to 27% of the species' change to the vacuum level. A line also depends on its structure: bonds 0.02 Å shorter moved one molecule's Hf 4f by 0.22 eV.", "substrate": {"about": "Its own lines are of a hole in a supercell of 36 atoms of the bulk crystal, at the slab's calculated lattice. The scales' crystals have lattices of their own, so even a pure metal's line can differ a little from the one that sets its scale.", "binding_energy_eV": {"Co 2p3/2": {"r²SCAN": 778.42, "RPBE": 778.29, "PBEsol": 778.35}}, "clean_face's_work_function_eV": {"r²SCAN": 5.01, "RPBE": 4.78, "PBEsol": 5.1}, "work_function_with_the_species_in_r²SCAN_eV": 5.34}, "lines": [{"line": "C 1s", "atom": "C1", "which_is": "C in CO, bonded to O, and to 3 Co of the surface", "atoms_like_it_with_itself": 1, "bond_lengths_ang": {"O": [1.18], "surface Co": [1.96, 1.98, 1.99]}, "height_over_the_clean_face's_outermost_heavy_atom_ang": 1.5, "binding_energy_eV": {"r²SCAN": 285.22, "RPBE": 285.13, "PBEsol": 285.32}, "shifts": [{"from": "free CO's C bonded to O", "eV": {"r²SCAN": -6.11, "RPBE": -6.21, "PBEsol": -5.97}, "initial-state_part_in_r²SCAN_eV": 0.21, "final-state_part_in_r²SCAN_eV": -6.32}], "in_r²SCAN": {"bader_charge_without_and_with_the_hole_e": [0.59, -0.07], "species'_gain_of_bader_electrons_with_the_hole": 1.1, "moment_without_and_with_the_hole_muB": [-0.05, -0.14], "correction_for_the_hole's_images_already_included_eV": 0.0}}, {"line": "O 1s", "atom": "O2", "which_is": "O in CO, bonded to C", "atoms_like_it_with_itself": 1, "bond_lengths_ang": {"C": [1.18]}, "height_over_the_clean_face's_outermost_heavy_atom_ang": 2.6, "binding_energy_eV": {"r²SCAN": 530.74, "RPBE": 530.69, "PBEsol": 530.76}, "shifts": [{"from": "free CO's O bonded to C", "eV": {"r²SCAN": -6.9, "RPBE": -7.08, "PBEsol": -6.88}, "initial-state_part_in_r²SCAN_eV": -1.22, "final-state_part_in_r²SCAN_eV": -5.68}], "in_r²SCAN": {"bader_charge_without_and_with_the_hole_e": [-1.07, -0.72], "species'_gain_of_bader_electrons_with_the_hole": 0.91, "moment_without_and_with_the_hole_muB": [-0.11, -0.04], "correction_for_the_hole's_images_already_included_eV": -0.01}}, {"line": "Co 2p3/2", "atom": "Co3", "which_is": "surface Co bonded to 9 Co, and to C of the species", "atoms_like_it_with_itself": 3, "bond_lengths_ang": {"Co": "2.45 to 2.48", "species C": [1.96]}, "height_over_the_clean_face's_outermost_heavy_atom_ang": 0.1, "doubt": "The atom has a moment, so its measured line is split by the hole's spin, and this is only about the mean of those parts.", "binding_energy_eV": {"r²SCAN": 778.33, "RPBE": 778.18, "PBEsol": 778.21}, "shifts": [{"from": "the substrate's own line", "eV": {"r²SCAN": -0.08, "RPBE": -0.12, "PBEsol": -0.14}, "initial-state_part_in_r²SCAN_eV": -0.15, "final-state_part_in_r²SCAN_eV": 0.07}], "in_r²SCAN": {"bader_charge_without_and_with_the_hole_e": [0.08, -0.03], "moment_without_and_with_the_hole_muB": [1.61, 0.34], "correction_for_the_hole's_images_already_included_eV": 0.0}}], "agreement_of_the_functionals": {"shifts_whose_sign_they_agree_on": 2, "shifts_whose_sign_they_disagree_on": 0, "other_shifts_within_0.1_eV_of_zero_in_one_or_more": 1, "their_mean_span": "0.16 eV, or 4% of the shifts' mean size"}, "clean_face's_top_atoms'_binding_energies_in_r²SCAN_eV": ["Co bonded to 9 Co, 0.0 Å deep: 778.28", "Co bonded to 12 Co, 1.9 Å deep: 778.47"], "structure": {"about": "In Å, with z along the outward normal. The atoms with lines are numbered, and the rest of the species and the slab's nearest atoms follow.", "cell_ang": [[9.853, 0.0, 0.0], [-4.927, 8.533, 0.0], [0.0, 0.0, 19.0]], "atoms": ["C1 0.00 0.00 0.00", "O2 0.02 0.00 1.18", "Co3 -1.22 0.70 -1.37", "Co 1.25 0.69 -1.37", "Co 0.02 -1.44 -1.37", "Co -1.22 -0.72 -3.36", "Co 0.01 1.40 -3.36", "Co -2.44 2.82 -1.47", "Co -3.67 0.69 -1.47", "Co -2.45 1.40 -3.38", "Co -2.46 -1.44 -1.46", "Co 0.02 2.84 -1.46", "Co 2.49 -1.45 -1.46", "Co 1.24 -0.72 -3.36", "Co -1.22 3.54 -3.39", "Co -3.69 -0.73 -3.39"]}, "run_times": ["the ground state of a slab in VASP, in PBEsol and then RPBE and then r²SCAN (66 atoms): 6,735 s on 16 vCPUs (AMD EPYC).", "a core hole of a slab in VASP, in PBEsol and then RPBE and then r²SCAN, 3 runs (66 atoms): 5,429 to 5,903 s each on 16 vCPUs (AMD EPYC)."]}